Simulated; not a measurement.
{"formula": "Sn2P2S6", "space_group": "P2_1/c", "property": "vacancy", "of": {"defect": "P vacancy", "charge": 0}, "method": {"name": "r²SCAN supercell, relaxed in a fixed cell", "program": "dft", "known_error": "In 25 pure metals the vacancy's energy was 0.3 eV from the measured one on average and up to 1.1 eV off, and five vacancies other than O's in compounds with a gap were 0.2 to 1.1 eV too low; no alloy or metallic compound was checked, and of magnetic compounds only two oxides, whose O vacancies were 0.3 and 0.9 eV too high."}, "notes": ["It is in a supercell of 60 atoms that repeats every 10.1 Å.", "In the compound the chemical potential of P is at most its element's, and wherever it is lower, the vacancy costs less by as much.", "Only the neutral defect was calculated, though in a crystal with a gap a charged one may cost less.", "The values leave out spin–orbit coupling.", "The remaining notes are on the crystal's structure and ground state.", "A real form can lie above another if it is made at high pressure or temperature. DFT can also misrank two forms, as r²SCAN puts rutile above anatase, and hcp Co above bcc.", "The gap in r²SCAN is typically 20 to 30% too narrow, by our tests."], "caution": "Some of these results are doubtful; see the notes after them.", "values": {"formation_energy_with_its_atom_put_in_its_element_eV": 2.18, "the_same_with_no_atom_moved_eV": 6.58, "element_as": "black P (space group Cmce; measured enthalpies usually start from red P or else from white P, which lies higher)", "change_of_net_moment_muB": 1.0}, "structure": {"cell": {"a": 6.575, "b": 7.657, "c": 11.508, "beta": 123.83}, "sites": [["Sn", "4e", 0.2397, 0.1491, 0.2832], ["P", "4e", 0.1243, 0.605, 0.0711], ["S", "4e", 0.097, 0.2024, 0.94], ["S", "4e", 0.2986, 0.6871, 0.9792], ["S", "4e", 0.3538, 0.0008, 0.7625]], "relaxed_in": "r²SCAN", "starting_structure": "a calculated one from the Materials Project"}, "ground_state": {"method": "r²SCAN", "program": "dft", "energy_above_hull_meV_per_atom": 7, "magnetic_order": "none"}, "notes_on_the_results": {"notes": ["Another defect let the crystal relax to a form that is 5 meV per atom lower, so the crystal is unstable at 0 K, and these numbers are for the undistorted form.", "Relaxing moves the nearest atoms: 3 S by between 1.44 Å inwards and 0.25 Å outwards; 1 P by 0.11 Å inwards. The distances that shorten by 0.4 Å or more, to under 3.6 Å, are 1 S–S from 3.43 to 2.01 Å, 1 P–S from 3.39 to 2.19 Å, 1 S–Sn from 3.30 to 2.61 Å, 1 S–Sn from 3.54 to 2.68 Å, 3 S–Sn from 3.24 to 2.78 Å, 1 S–Sn from 3.30 to 2.88 Å and 5 more, which may include new bonds. Further out, 2 Sn move by 0.6 to 0.8 Å.", "The crystal's gap in r²SCAN is 2.02 eV, and the vacancy leaves 1.0 electrons in it, about 0.3 eV above the valence band, and 1.0 empty states in it, about 1.0 eV above the valence band.", "A learned potential (PET-OMat) gave DFT its first guess. It also pushed the atoms around this vacancy to look for other minima, and the lowest that it reached in that way led DFT to a higher form. Six further starting structures for DFT had a new bond between two of the vacancy's anions, or one anion moved into the empty site. One of the first kind gave the lowest form. Also relaxed: the same site from the undistorted crystal, 0.08 eV higher (its largest move is S's 1.64 Å, its shortest new contact is S–S at 2.01 Å and its highest filled level lies about 0.4 eV above the valence band); the same site from a pushed guess, 0.11 eV higher (its largest move is S's 1.61 Å and its shortest new contact is S–S at 2.01 Å); the same site from its first guess, 0.37 eV higher (its largest move is S's 1.80 Å, its shortest new contact is S–S at 2.01 Å and its highest filled level lies about 0.4 eV above the valence band); the same site from a starting structure with an anion in the empty site, 0.99 eV higher.", "The remaining notes are on the crystal's structure and ground state.", "The crystal lies 7 meV per atom above another structure of this formula, a measured one (COD 7222638) in space group Pc."]}, "run_times": {"this_property": ["The learned potential PET-OMat, relaxations of a supercell with a vacancy (59 atoms, 1 defect position): 84 s on 16 vCPUs (AMD EPYC).", "r²SCAN relaxation in a fixed cell, 19 runs (4 k-points): from 16 s (59 atoms, 11 steps) to 2.3 min (59 atoms, spin-polarised, 14 steps) on 16 vCPUs, summing to 25 min.", "r²SCAN single point, 24 runs: from 11 s (59 atoms, 4 k-points, spin-polarised) to 2.6 min (59 atoms, 18 k-points, spin-polarised) on 16 vCPUs, summing to 18 min.", "r²SCAN single point, 2 runs (20 atoms): 12 s (12 k-points) and 43 s (54 k-points) on 4 vCPUs (Intel Xeon).", "Together these used 12 vCPU-hours.", "Its runs, timed or not, include those on the perfect crystal, but not any shared ones behind its element's energy."]}}